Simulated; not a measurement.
{"material": "amorphous Sb₅₇Se₄₃", "nominal_atomic_percent": {"Sb": 57.0, "Se": 43.0}, "how_its_cells_were_made": "A learned potential (a NEP) cooled 6 melts of about 100 atoms (starting temperature 1200 K) at 0.7 to 2.1 K/ps, under 0.3 GPa, and another, PET-MAD, annealed them. VASP, in r²SCAN+rVV10 without spin, then relaxed each glass's atoms and volume at 0 K. The melts were cooled under a load, which was chosen to bring six trial glasses near their measured densities. So fast a quench leaves more disorder than a real glass has, and the composition may really crystallise or unmix.", "cell": "Number 1 of 6. One cell's values scatter about the glass's.", "atoms_in_the_cell": {"Sb": 56, "Se": 42}, "structure": {"method": "A learned potential's quench, last relaxed in r²SCAN+rVV10 by our DFT code.", "cubic_cell_side_angstrom": 14.363, "positions_angstrom": {"Sb": [[10.88, 2.99, 13.86], [10.41, 13.39, 13.51], [9.31, 2.57, 10.86], [6.28, 3.99, 11.47], [8.18, 10.44, 10.22], [11.97, 1.46, 10.35], [14.21, 3.78, 9.4], [8.29, 9.46, 0.61], [4.34, 8.51, 0.93], [10.23, 6.54, 5.41], [0.12, 7.78, 5.59], [7.11, 8.42, 12.55], [3.45, 6.23, 4.15], [7.66, 2.25, 4.85], [8.14, 13.02, 2.89], [7.78, 0.14, 13.38], [4.13, 13.83, 4.37], [0.25, 13.7, 3.6], [11.14, 13.15, 7.45], [8.41, 12.05, 7.69], [0.45, 13.07, 7.42], [3.5, 1.23, 11.38], [1.61, 6.35, 11.34], [0.44, 4.93, 5.32], [5.45, 14.34, 9.44], [9.26, 6.84, 11.36], [11.23, 13.05, 10.37], [12.72, 3.56, 6.84], [11.94, 13.48, 1.8], [2.88, 2.06, 4.9], [2.91, 10.5, 3.89], [6.58, 8.07, 5.72], [11.69, 10.49, 4.28], [7.99, 1.43, 2.06], [13.4, 7.95, 8.29], [9.45, 9.39, 6.99], [5.4, 4.1, 1.75], [9.96, 7.14, 1.27], [10.65, 10.46, 13.62], [6.44, 8.55, 8.65], [13.23, 4.95, 2.89], [8.1, 14.32, 10.52], [1.95, 8.12, 2.55], [2.01, 9.93, 10.59], [8.95, 3.41, 8.09], [6.87, 13.93, 5.39], [6.28, 5.85, 13.74], [13.09, 5.08, 13.55], [1.55, 2.01, 0.8], [4.24, 12.77, 0.57], [12.87, 1.1, 13.03], [4.76, 4.43, 7.79], [4.02, 11.01, 8.13], [14.04, 12.17, 10.78], [2.56, 4.67, 1.42], [0.72, 10.02, 14.34]], "Se": [[1.55, 11.82, 1.93], [0.56, 2.89, 12.9], [11.45, 7.36, 13.51], [10.33, 8.85, 10.07], [5.7, 6.53, 2.79], [2.92, 2.6, 7.46], [3.17, 10.23, 13.49], [3.16, 6.12, 13.73], [8.59, 5.09, 0.48], [0.78, 0.02, 10.13], [5.29, 11.83, 10.29], [11.92, 10.28, 7.09], [3.09, 13.34, 7.32], [9.96, 1.27, 6.91], [6.47, 2.49, 8.05], [0.07, 8.55, 11.7], [12.44, 5.03, 10.92], [3.93, 4.34, 10.32], [4.05, 7.66, 6.24], [12.08, 10.69, 1.5], [13.93, 12.2, 13.35], [4.88, 0.63, 2.04], [5.23, 10.38, 2.67], [0.21, 0.87, 5.95], [11.38, 5.67, 7.65], [1.06, 9.65, 8.15], [7.48, 6.27, 9.42], [3.6, 7.82, 10.6], [12.58, 7.99, 3.86], [10.53, 13.38, 3.99], [6.52, 12.31, 13.62], [7.77, 5.67, 5.83], [1.01, 6.05, 8.61], [5.86, 10.96, 6.4], [10.65, 1.85, 1.87], [9.15, 9.78, 4.35], [10.85, 4.42, 3.9], [5.24, 3.38, 4.51], [0.14, 11.63, 5.11], [13.96, 2.41, 2.49], [5.22, 2.2, 13.13], [2.71, 13.83, 13.07]]}}, "density": {"method": "The volume that VASP's r²SCAN+rVV10 gave after the learned potential's quench.", "known_error": "It was about 4% under the measured density in 32 chalcogenide glasses and films.", "g_per_cm3": 5.68}, "thermal_conductivity": {"method": "Calculated by the harmonic theory of Allen and Feldman, in r²SCAN+rVV10 without spin, by our plane-wave PAW DFT code. That relaxed the cell's atoms again at its volume, to 0.003 eV/Å, and found its force constants by perturbation theory, at 300 eV and Γ. They were interpolated to 4×4×4 wavevectors. The long-ranged forces of the Born charges are left out in this cell, where the filled and empty levels at that k-point, which may be a defect's, lie within 0.5 eV, and the levels there are smeared by 0.05 eV. A mode's diffusivity sums its couplings to the others by the heat flux, and we gave that sum's delta function a Gaussian's standard deviation of 0.33 meV, which is four spacings of the lower half of the modes. The modes have Bose–Einstein statistics, and the structure is frozen at every temperature. Anharmonicity, the long free paths of sound waves, any electrons' heat and a film's interfaces are left out.", "known_error": "It usually reads low, and it failed its check on changes. For about 35 chalcogenide glasses and films at room temperature, it gave a median of about 0.75 of the measured value, and 0.6 to 1.15 for eight in ten. Most bulk selenides read about 0.7, as did Ge₂Sb₂Te₅, the best-measured film, while one laboratory's films and two Te-rich glasses mostly read high. It followed the changes among bulk Ge–Ga–Se glasses, but among like tellurides it did worse than assuming none. Other temperatures are unchecked, and many such glasses soften or crystallise below 600 K.", "cautions": ["Some of these results are doubtful; see the notes after them."], "at_300_k_w_per_m_k": 0.182, "along_x_y_and_z_at_300_k_w_per_m_k": [0.168, 0.195, 0.184], "by_temperature_w_per_m_k": {"100 K": 0.167, "150 K": 0.176, "200 K": 0.179, "250 K": 0.181, "300 K": 0.182, "400 K": 0.183, "500 K": 0.184, "600 K": 0.184}, "notes_on_the_results": {"cautions": ["In this cell, some interpolated modes away from Γ are imaginary, and are left out."]}}, "notes_on_the_results": {"remarks": ["1 of the 6 melts showed Bragg peaks at first, and ended amorphous only when cooled again, faster."]}, "run_times": ["r²SCAN+rVV10 relaxation, perturbation theory and Allen–Feldman sums in our DFT code (98 atoms): 990 s on 16 vCPUs (AMD EPYC)."]}